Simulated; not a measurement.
{"formula": "CrRh4IrGa2", "space_group": "P4/mmm", "property": "relaxed structure and formation energy", "method": {"name": "r²SCAN", "program": "dft", "known_error": "On magnetic metals in our tests, it missed measured formation enthalpies by 0.08 eV per atom and volumes by 2% on average. Its competing phases and elements may have used any of our builds. Put on one zero, their energies agreed within 0.13 meV per atom in nine of ten, but about one magnetic run in fifty ended in another state."}, "notes": ["A learned potential took the relaxation's first steps, and DFT finished it. No distortion of lower symmetry was looked for, except any that an order of spins or orbitals brings, so the crystal may be unstable against one.", "The values with spin–orbit coupling rest on a further run, with no atom moved and the spins started along c. All the others leave it out.", "The hull is built from a list of measured and predicted phases of these elements, in the same method. Most of those were relaxed by a learned potential and then loosely by DFT, which in a few left the potential's cell as it was.", "In our tests the cohesive energies of 22 transition metals missed by 0.4 eV per atom on average, and a compound carries its elements' errors in proportion.", "The states at the Fermi level are averaged over about 0.1 eV.", "A label such as Ga1 counts that element's sites, in the structure's order.", "Our list of phases has no other structure of this formula, so none was compared.", "r²SCAN puts the magnetic metals Cr, Fe and Co too low in energy beside many of their compounds, so one that has been made can seem unstable, most of all where that element is among its competing phases. In our tests, the formation energies of CoSb, Co₂P, Zr₂Co, HfCo₂, FeGe, FeSi and Cr₃Si lay about 0.1 to 0.2 eV per atom above measured ones, but those of Pt's alloys with Cr or Fe (CrPt₃, FePt, FePt₃ and Fe₃Pt) lay about as far below.", "r²SCAN can give a metal moments that are too large, or that the real one lacks, and can choose the wrong order."], "caution": "Some of these results are doubtful; see the notes after them.", "values": {"formation_energy_eV_per_atom": -0.394, "energy_above_hull_meV_per_atom": 70, "cohesive_energy_eV_per_atom": 5.15, "band_gap_eV": 0.0, "states_at_fermi_level_per_eV_per_atom": 0.52, "unenhanced_sommerfeld_coefficient_mJ_per_K2_per_mol_of_atoms": 1.22, "density_g_per_cm3": 12.07, "volume_Å3_per_atom": 13.68, "magnetic_order": "antiferromagnetic", "kind_of_order_is_decided_in_this_method": false, "net_moment_μB_per_formula_unit": 0.0, "formation_energy_with_spin_orbit_eV_per_atom": -0.395, "band_gap_with_spin_orbit_eV": 0.0, "states_at_fermi_level_with_spin_orbit_per_eV_per_atom": 0.54, "dimensions_of_bonding": 3, "is_polar": false, "nearest_neighbours_Å": {"Cr–Rh": 2.62, "Rh–Ga": 2.62, "Rh–Ir": 2.69}, "neighbours": {"Cr": "8 Rh at 2.62 Å and 4 Ga at 2.75 Å [cuboctahedron]", "Rh": "2 Cr at 2.62 Å, 4 Ga (2 at 2.62 and 2 at 2.69 Å), 2 Ir at 2.69 Å and 4 Rh at 2.75 Å [cuboctahedron]", "Ir": "8 Rh at 2.69 Å and 4 Ga at 2.75 Å [cuboctahedron]", "Ga1": "8 Rh at 2.69 Å and 4 Ir at 2.75 Å [cuboctahedron]", "Ga2": "8 Rh at 2.62 Å and 4 Cr at 2.75 Å [cuboctahedron]"}, "shortest_distances_of_other_pairs_Å": {"Cr–Cr": 3.89, "Ir–Ir": 3.89, "Ga–Ga": 3.89}, "lowest_mixture_of_other_formulas": [{"formula": "CrRh4Ga3", "space_group": "R-3m", "share_of_atoms": 0.667, "formation_energy_eV_per_atom": -0.633, "structure_is_by_analogy": true}, {"formula": "CrIr3", "space_group": "Pm-3m", "share_of_atoms": 0.167, "formation_energy_eV_per_atom": -0.249, "structure_is_from": "the Materials Project"}, {"formula": "Rh", "share_of_atoms": 0.167}], "energy_above_that_mixture_meV_per_atom": 70}, "structure": {"cell": {"a": 3.886, "c": 7.244}, "sites": [["Cr", "1a", 0, 0, 0], ["Rh", "4i", 0, 0.5, 0.2431], ["Ir", "1d", 0.5, 0.5, 0.5], ["Ga", "1b", 0, 0, 0.5], ["Ga", "1c", 0.5, 0.5, 0]], "relaxed_in": "r²SCAN", "before_relaxation": {"source": "a calculated one from the Open Quantum Materials Database", "space_group": "P4/mmm", "cell": {"a": 3.911, "c": 7.325}, "sites": [["Cr", "1a", 0, 0, 0], ["Rh", "4i", 0, 0.5, 0.2414], ["Ir", "1d", 0.5, 0.5, 0.5], ["Ga", "1b", 0, 0, 0.5], ["Ga", "1c", 0.5, 0.5, 0]]}}, "notes_on_the_results": {"notes": ["The formation energy is relative to antiferromagnetic bcc Cr, fcc Rh, fcc Ir and α-Ga.", "The magnetic order is undecided, since the lowest states are too close to rank with confidence."]}, "run_times": {"relaxation_and_ground_state": ["The learned potential PET-OMat, first guess at the structure, which DFT may not use (8 atoms): 12 s on 4 vCPUs (AMD EPYC).", "r²SCAN single point, 12 runs: from 7 s (8 atoms, 392 k-points, light settings) to 52 s (8 atoms, 810 k-points, spin-polarised) on 4 vCPUs, summing to 5.5 min.", "r²SCAN single point, 5 runs (spin-polarised): from 14 s (16 atoms, 216 k-points, light settings) to 40 s (32 atoms, 128 k-points, light settings) on 16 vCPUs, summing to 1.8 min.", "r²SCAN relaxation, 2 runs (8 atoms, spin-polarised): 13 s (384 k-points, 7 steps) and 21 s (810 k-points, 4 steps) on 16 vCPUs (AMD EPYC).", "r²SCAN single point with band energies (16 atoms, 392 k-points, bands at 123 k-points, spin-polarised): 29 s on 16 vCPUs (AMD EPYC).", "r²SCAN single point with density of states (16 atoms, 98 k-points, 784-point k-mesh for the density of states, spin-polarised): 22 s on 16 vCPUs (AMD EPYC).", "r²SCAN+SOC single point with density of states (16 atoms, 98 k-points, 784-point k-mesh for the density of states): 65 s on 16 vCPUs (AMD EPYC).", "Together these used 91 vCPU-minutes."]}}